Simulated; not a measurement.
{"formula": "Sr2CuO2IBr", "space_group": "I4mm", "property": "band gap", "method": {"name": "HSE06, without phonons or spin–orbit coupling, but for the values that name the coupling", "program": "dft", "known_error": "In our tests on nine magnetic oxides of copper, HSE06's gap was always wider than the measured one, by 1.4 eV on average."}, "notes": ["Whether the gap is direct is judged in the zone of the magnetic cell, which is twice as large as the crystal's primitive cell and folds its bands.", "That is with the moments along c, and is only an estimate, since a magnet's band edges may be other states in the two methods.", "The remaining notes are on the crystal's structure and ground state.", "r²SCAN+rVV10 can choose the wrong magnetic order, or give one to a crystal that really has none."], "values": {"band_gap_eV": 2.5, "gap_type": "direct", "least_direct_gap_eV": 2.5, "band_gap_with_spin_orbit_eV": 2.5, "sizes_of_the_largest_moments_within_atomic_spheres_μB": {"Cu": 0.67}}, "structure": {"cell": {"a": 3.993, "c": 18.622}, "sites": [["Sr", "2a", 0, 0, 0], ["Sr", "2a", 0, 0, 0.178], ["Cu", "2a", 0, 0, 0.5878], ["O", "4b", 0, 0.5, 0.0878], ["I", "2a", 0, 0, 0.4049], ["Br", "2a", 0, 0, 0.751]], "relaxed_in": "r²SCAN+rVV10", "starting_structure": "a calculated one from the Open Quantum Materials Database"}, "ground_state": {"method": "r²SCAN+rVV10", "program": "dft", "energy_above_hull_meV_per_atom": 3, "band_gap_eV": 0.56, "band_gap_with_spin_orbit_eV": 0.56, "magnetic_order": "antiferromagnetic"}, "notes_on_the_results": {"notes": ["Spin–orbit coupling doesn't change the gap in r²SCAN+rVV10 on this structure, and so is taken not to change HSE06's."]}, "run_times": {"this_property": ["HSE06 single point with band energies (14 atoms, 24 k-points, bands at 5 k-points, spin-polarised): 91 s on 16 vCPUs (Intel Xeon)."]}}